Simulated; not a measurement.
{"formula": "Sr6UO8", "space_group": "Fm-3m", "property": "orbital make-up of the electronic states", "method": {"name": "r²SCAN+U (U = 1 eV on uranium), with Löwdin's projections of the states", "program": "dft", "known_error": "We haven't tested it with a U on an f shell, and without a U another choice of orbitals often changes a share by 10 to 60% of itself, and typically moves a centre by 0.1 eV, or by 0.3 for an early metal's d and 0.7 for a metal's p."}, "notes": ["The DFT code projects the states on free atoms' orbitals, made orthogonal by Löwdin's method, and our own script averages over energy, so counts and shares are approximate.", "A shell's centre is the mean energy of the middle 80% of its filled states, over all its element's atoms, and its marks are the means around their 10% and 90% points. Its count includes its share of the bonds, so a formally empty shell has one too.", "What a shell has below the lowest energy that is counted, as in the 2s bands of N, O and F, is left out, so its count can be short.", "Energies are from the valence-band top, and states are counted down to −12 eV. A shell may have gaps between its marks, so its centre is a mean and needn't be a level. Weight in a distant band can pull a mark far out, and the centre too.", "The U lowers the filled states of the shell that it acts on and raises the empty ones, so these figures depend on its size.", "In reality the 5f states of U are much changed by spin–orbit coupling and by correlation, which are left out, so their figures are only a rough guide.", "The shares of the highest filled and the lowest empty state are means over any states that are degenerate with them. Those within 0.3 eV can differ, since a flatter band nearby can outweigh that state.", "The rest of the states lies in shells that aren't named, such as most elements' outer s, or in no orbital, as between the atoms. Most metals' empty p shells aren't projected on, so their neighbours' counts and shares take in part of that weight.", "The empty d shell of Sr is projected on for the shares, and not for the counts.", "The d shells of Sr and U are wide enough to take in part of the neighbours' states, so their weight in the filled states can be too high.", "The remaining notes are on the crystal's structure and ground state.", "The ground state's moments on uranium are the spins alone, without the orbital moments that spin–orbit coupling brings. The real moments on uranium, and their order, may be quite different, or they may vanish.", "In our tests on UO₂, CeO₂ and CeF₃, the gap in r²SCAN+U was about 1 to 3 eV too narrow (against the measured gaps in Chen and Kaltsoyannis, J. Phys. Chem. C 126, 11426, 2022; Lukens et al., Chemical Science, 2023; and Itoh et al., Journal of Luminescence, 2009).", "With spin–orbit coupling a gap in r²SCAN+U is usually too narrow, so it needn't be nearer the real one than the gap without.", "r²SCAN+U can choose the wrong magnetic order, or give one to a crystal that really has none."], "caution": "The crystal's structure or ground state is in some doubt; see the notes after the results.", "values": {"filled_shells": {"U 6d": {"electrons_per_atom": 1.6, "centre_eV": -4.98, "lower_mark_eV": -5.4, "upper_mark_eV": -4.4}, "U 5f": {"electrons_per_atom": 2.8, "centre_eV": -1.43, "lower_mark_eV": -4.3, "upper_mark_eV": -0.1}, "O 2p": {"electrons_per_atom": 5.2, "centre_eV": -4.13, "lower_mark_eV": -5.0, "upper_mark_eV": -3.4}}, "shares_within_0.3_eV_of_the_valence_band_top_percent": {"U 5f": 88, "O 2p": 8, "Sr 4d": 3, "the rest": 1}, "shares_within_0.3_eV_of_the_conduction_band_bottom_percent": {"Sr 4d": 74, "U 5f": 8, "U 6d": 6, "O 2p": 4, "the rest": 9}, "shares_of_the_highest_filled_state_percent": {"U 5f": 87, "O 2p": 12, "the rest": 1}, "shares_of_the_lowest_empty_state_percent": {"Sr 4d": 86, "U 6d": 8, "O 2p": 3, "the rest": 2}, "other_spins_edge_below_the_valence_band_top_eV": 3.03, "other_spins_edge_above_the_conduction_band_bottom_eV": 0.07, "top_and_bottom_have_opposite_spins": false}, "structure": {"cell": {"a": 10.291}, "sites": [["Sr", "24d", 0, 0.25, 0.25], ["U", "4a", 0, 0, 0], ["O", "8c", 0.25, 0.25, 0.25], ["O", "24e", 0.2199, 0, 0]], "relaxed_in": "r²SCAN+U (U = 1 eV on uranium)", "starting_structure": "a calculated one from the Alexandria database"}, "ground_state": {"method": "r²SCAN+U", "program": "dft", "energy_above_hull_meV_per_atom": 42, "magnetic_order": "ferromagnetic", "kind_of_order_is_decided_in_this_method": false}, "notes_on_the_results": {"notes": ["The remaining notes are on the crystal's structure and ground state.", "The magnetic order is undecided, since the lowest states are too close to rank with confidence. The spins lie 7.3 Å or more apart and hardly couple, so they would be paramagnetic at all but the lowest temperatures.", "The gap depends on the order: in r²SCAN+U and on the same k-points, another state, with opposed spins and no net moment, has a gap that is 0.08 eV wider.", "An order of the f orbitals strains the crystal by up to 0.3%, which is averaged out in the structure that is given.", "The electrons with a U may settle in several states, and this is the lowest that a search found in this cell."]}, "run_times": {"this_property": ["r²SCAN+U single point with density of states, 2 runs (15 atoms, 5×5×5 k-mesh, 10×10×10 k-mesh for the density of states, spin-polarised): 60 to 88 s each on 16 vCPUs (Intel Xeon).", "Of these, the runs added for the analysis of the shells (methods run: r²SCAN+U) used 16 vCPU-minutes.", "Of these, the runs added for the analysis of the band edges (methods run: r²SCAN+U) used 23 vCPU-minutes.", "A calculation may also rest on runs that weren't added for it."]}}